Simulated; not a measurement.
{"formula": "ScNi9In2", "space_group": "R-3m", "property": "plasma frequency and Fermi velocity", "method": {"name": "r²SCAN", "program": "The DFT code and BoltzTraP2 26.3.1", "known_error": "In our tests on 28 metals, its plasma frequencies missed the measured ones by 13% in the median and were mostly too high, most of all in the magnets Fe and FeSn, at 1.7 and 2.6 times the measured."}, "notes": ["BoltzTraP2 interpolated the bands from 1030 irreducible k-points. The sums over the Fermi surface are at 300 K, without spin–orbit coupling. The plasma frequency is Drude's, unscreened. All electrons are taken to have one mean free path λ, which isn't calculated. Correlations that make electrons heavier are left out.", "These are the figures of the magnetic order that is given, and can change much with that order."], "caution": "The crystal's structure or ground state is in some doubt; see the notes after the results.", "structure": {"cell": {"a": 4.795, "c": 23.469}, "sites": [["Sc", "3a", 0, 0, 0], ["Ni", "3b", 0, 0, 0.5], ["Ni", "6c", 0, 0, 0.3339], ["Ni", "18h", 0.1654, 0.8346, 0.2507], ["In", "6c", 0, 0, 0.139]], "relaxed_in": "r²SCAN", "starting_structure": "a calculated one from the Alexandria database"}, "values": {"plasma_frequency_eV": 3.45, "rms_fermi_velocity_1e5_m_per_s": 2.64, "resistivity_times_mean_free_path_1e-16_ohm_m2": 12.6, "lowest_plasma_frequency_eV": 3.24, "highest_plasma_frequency_eV": 3.55, "resistivity_times_mean_free_path_along_best_axis_1e-16_ohm_m2": 12.5, "resistivity_times_mean_free_path_along_worst_axis_1e-16_ohm_m2": 12.6, "spin_polarisation_of_current_percent": 14}, "ground_state": {"method": "r²SCAN", "program": "dft", "energy_above_hull_meV_per_atom": 68, "magnetic_order": "ferromagnetic", "kind_of_order_is_decided_in_this_method": false}, "notes_on_the_results": {"notes": ["The plasma frequency is 3.55 eV in the ab plane and 3.24 along c, with a root mean square of 3.45.", "The resistivity times λ is 12.6 × 10⁻¹⁶ Ω m² in the ab plane and 12.5 along c, with a harmonic mean of 12.6.", "The mean plasma frequency is 2.60 eV for the majority spin and 2.27 eV for the minority spin, which add in squares. In these sums the two spins have 0.19 and 0.66 states per eV and atom, with root-mean-square velocities of 4.24 and 1.97 × 10⁵ m/s. With one relaxation time, the current's spin polarisation is 14%, in favour of the majority spin.", "The remaining notes are on the crystal's structure and ground state.", "The magnetic order is undecided, since the lowest states are too close to rank with confidence. DFT often gives a metal weak moments that the real one lacks, so this one's may not be real."]}, "run_times": {"this_property": ["r²SCAN single point with band energies, 9 runs (12 atoms, 784 k-points, spin-polarised): from 22 s (bands at 58 k-points) to 95 s (bands at 320 k-points) on 16 vCPUs, summing to 8.8 min.", "BoltzTraP2, band interpolation and Boltzmann transport, 4 runs (12 atoms): from 8 s (20 bands, 58 irreducible k-points) to 15 s (22 bands, 1,030 irreducible k-points) on 4 vCPUs (AMD EPYC), summing to 41 s.", "Together these used 2.4 vCPU-hours."]}}